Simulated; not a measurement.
{"formula": "Cs2KIrCl6", "space_group": "Fm-3m", "property": "refractive index and optical absorption", "method": {"name": "r²SCAN+rVV10 by independent particles, moved to HSE06's gap, without excitons, local fields, phonons or spin–orbit coupling", "program": "dft", "known_error": "In our tests on 54 crystals with direct gaps over 1.2 eV, it missed the refractive index measured below the gap by 3% on average, while Abbe numbers were about a quarter too high, and absorption near the edge was often only half the measured."}, "notes": ["If p, d or f levels of Ir form a band edge, spin–orbit coupling mixes them, which can brighten a weak or forbidden transition, though not one that parity forbids.", "If this gap lies between the filled and the empty d levels of Ir, excitations within that shell can absorb light far below it.", "The onsets share the error of HSE06's gap. We have no test on such crystals, and in our tests on nine compounds of Pd, Pt or Ir without moments, none an oxide, fluoride or chloride, HSE06 missed the measured gap by 0.3 eV on average, either way.", "The remaining notes are on the crystal's structure and ground state.", "In our tests on compounds of Rh, Ir, Pd, Pt or Au with oxygen or a halogen, the gap in r²SCAN+rVV10 was typically 30 to 50% narrower than HSE06's, which may itself be too wide.", "With spin–orbit coupling a gap in r²SCAN+rVV10 is usually too narrow, so it needn't be nearer the real one than the gap without."], "caution": "Some of these results are doubtful; see the notes after them.", "values": {"refractive_index_at_long_wavelengths": 1.77, "electronic_permittivity": 3.14, "refractive_index_at_589_nm": 1.8, "abbe_number": 37, "onset_of_direct_absorption_at_1_per_μm_eV": 4.1, "onset_above_band_gap_eV": 0.54, "onset_of_direct_absorption_at_10_per_μm_eV": 5.83, "direct_absorption_at_589_nm_per_μm": 0, "efficiency_of_an_ideal_solar_cell_0.5_μm_thick_by_direct_absorption_percent": 0.1}, "structure": {"cell": {"a": 10.533}, "sites": [["Cs", "8c", 0.25, 0.25, 0.25], ["K", "4a", 0, 0, 0], ["Ir", "4b", 0.5, 0.5, 0.5], ["Cl", "24e", 0.2768, 0, 0]], "relaxed_in": "r²SCAN+rVV10", "starting_structure": "a calculated one from the Open Quantum Materials Database"}, "ground_state": {"method": "r²SCAN+rVV10", "program": "dft", "energy_above_hull_meV_per_atom": 0, "magnetic_order": "none"}, "notes_on_the_results": {"notes": ["Every transition is moved up by 1.20 eV, which makes the least direct gap 3.55 eV, as in HSE06. That is also its band gap.", "The transition across r²SCAN+rVV10's least direct gap, at X, is forbidden or nearly so: its Kane energy 2|p|²/m is under 0.01 eV. The first transition at that point whose mean Kane energy is 1 eV or more lies 2.50 eV higher.", "Direct absorption that is under 1 per μm, but can still matter in a thick piece, begins at the least direct gap of 3.55 eV.", "Up to 11 eV, the mean ε₂, smoothed by 0.1 eV, has peaks of 4.7 at 6.1 eV, 7.7 at 7.7 eV and 3.6 at 9.6 eV.", "Spin–orbit coupling, which is left out, narrows the least direct gap by 0.20 eV, and may move the onsets by as much."]}, "run_times": {"this_property": ["HSE06 single point with band energies (10 atoms, 3×3×3 k-mesh, bands at 3 k-points): 11 s on 16 vCPUs (AMD EPYC).", "r²SCAN+rVV10 single point with independent-particle optics (10 atoms, 4×4×4 k-mesh, 100 bands, k·p interpolation between the k-points): 26 s on 4 vCPUs (AMD EPYC).", "r²SCAN+rVV10 single point with independent-particle optics (10 atoms, 4×4×4 k-mesh, 1 k-point for the optics, 25 empty bands): 17 s on 4 vCPUs (AMD EPYC).", "Together these used 5.8 vCPU-minutes."]}}